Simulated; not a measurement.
{"formula": "CaMnSi", "space_group": "P4/nmm", "property": "core-level binding energy in X-ray photoemission", "of": {"line": "Ca 2p3/2"}, "method": {"name": "HSE06 without the valence electrons' spin–orbit coupling, with a core electron taken out of one atom in a supercell of 96 atoms, and the valence electrons relaxed (ΔSCF)", "program": "dft", "known_error": "In our tests without moments, this calculation in HSE06 missed 25 measured lines of B to Ti by 0.45 eV on average, mostly on the low side."}, "notes": ["The spins were started in the crystal's antiferromagnetic order.", "Counted from the valence band's top, an energy tells as much of that top as of the atom's charge, and a spectrum that is counted from the Fermi level would lie higher.", "The energies are the calculation's own, with no measured line to set their scale. In the supercell, the DFT code's search for a lower state of the electrons was off. Satellites, vibrations and surfaces are left out.", "The remaining notes are on the crystal's structure and ground state.", "r²SCAN can choose the wrong magnetic order, or give one to a crystal that really has none."], "caution": "Some of these results are doubtful; see the notes after them.", "structure": {"origin_choice": 2, "cell": {"a": 4.197, "c": 7.06}, "sites": [["Ca", "2c", 0.25, 0.25, 0.3326], ["Mn", "2a", 0.75, 0.25, 0], ["Si", "2c", 0.25, 0.25, 0.7908]], "relaxed_in": "r²SCAN", "starting_structure": "a measured one from the Crystallography Open Database"}, "values": {"binding_energy_from_the_valence_band_top_eV": null, "counted_from": "the valence band's top"}, "ground_state": {"method": "r²SCAN", "program": "dft", "energy_above_hull_meV_per_atom": 0, "magnetic_order": "antiferromagnetic"}, "notes_on_the_results": {"notes": ["The hole leaves the supercell charged, and the permittivity with which that is corrected for couldn't be calculated. So the energies are too low, by up to about 1.5 eV in a supercell of the usual size, and aren't counted as this crystal's values. The range over the sites needs no such correction.", "These are the figures that aren't counted. Ca 351.90 eV.", "The remaining notes are on the crystal's structure and ground state.", "Calculated moments can open a gap as narrow as this crystal's in one that is really a metal, as r²SCAN's do in TaSe₂, though a real gap may also be wider."]}, "run_times": {"this_property": ["HSE06 single point (12 atoms, 32 k-points, spin-polarised): 26 s on 16 vCPUs (Intel Xeon).", "PBEsol+U DFPT permittivity and Born charges with their ground state (12 atoms, 144 k-points, 1,296-point k-mesh for the density and further k-points of its own for the field's response, spin-polarised): 4.8 min on 32 vCPUs (Intel Xeon).", "HSE06 ΔSCF core-level binding energy from a ground state and a core-hole run (96 atoms, 4 k-points, spin-polarised): 3.2 h on 32 vCPUs (Intel Xeon).", "r²SCAN single point (12 atoms, 32 k-points, spin-polarised): 7 s on 4 vCPUs (Intel Xeon).", "r²SCAN ΔSCF core-level binding energy from a ground state and a core-hole run, with its SCF unconverged (96 atoms, 4 k-points, spin-polarised): 14 min on 16 vCPUs (AMD EPYC).", "Together these used 110 vCPU-hours."]}}